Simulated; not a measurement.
{"formula": "BaZnMnTe3", "space_group": "Cmcm", "property": "band gap and magnetic moments under pressure", "method": {"name": "r²SCAN+rVV10, from cells of slightly less and more volume with the shape and atoms relaxed, at 0 K", "program": "dft", "known_error": "In our tests of r²SCAN on nine mostly stiff crystals without moments, the gap's dE/d ln V was on average 1.0 eV from the measured one and its dE/dP 7 meV per GPa, though a soft crystal's error per GPa can be many times that, and those tests say nothing of a magnet's slopes."}, "notes": ["The slopes leave out spin–orbit coupling, which can change them.", "The remaining notes are on the crystal's structure and ground state.", "Without a U, the gap in r²SCAN+rVV10 of a compound with moments on an open d shell can be several times too narrow.", "r²SCAN+rVV10 can choose the wrong magnetic order, or give one to a crystal that really has none."], "values": {"gap_slope_with_pressure_meV_per_GPa": -45.0, "gap_slope_with_log_volume_eV": 1.63, "least_direct_gap_slope_with_log_volume_eV": 1.63, "log_moment_slope_with_log_volume": 0.09, "hydrostatic_bulk_modulus_GPa": 36.1}, "structure": {"cell": {"a": 4.37, "b": 14.768, "c": 11.13}, "sites": [["Ba", "4c", 0, 0.244, 0.25], ["Zn", "4c", 0, 0.534, 0.25], ["Mn", "4a", 0, 0, 0], ["Te", "4c", 0, 0.9295, 0.25], ["Te", "8f", 0, 0.3691, 0.5526]], "relaxed_in": "r²SCAN+rVV10", "starting_structure": "a calculated one from the Open Quantum Materials Database"}, "ground_state": {"method": "r²SCAN+rVV10", "program": "dft", "energy_above_hull_meV_per_atom": 61, "band_gap_eV": 1.17, "band_gap_with_spin_orbit_eV": 1.1, "magnetic_order": "antiferromagnetic"}, "notes_on_the_results": {"notes": ["With 2% less and more volume (steps of 0.02 in ln V), and the shape and atoms relaxed, in the same magnetic order, the pressure changes by +0.76 and −0.69 GPa, which is a bulk modulus of 36.1 GPa. Each 1% of volume changes a by 0.22%, b by 0.40% and c by 0.39%.", "The r²SCAN+rVV10 gap changes by −33 meV when squeezed and by +33 meV when stretched, so dE/d ln V is 1.63 eV and dE/dP is −45.0 meV per GPa.", "The gap stays direct, so the least direct gap has nearly the same slope.", "The integral of the spin density's size, which is 0.82 μB per atom, changes by −0.18% when squeezed and by +0.18% when stretched, so d ln m/d ln V is 0.09."]}, "run_times": {"this_property": ["r²SCAN+rVV10 relaxation in a fixed cell, 6 runs (12 atoms, 120 k-points, spin-polarised): from 16 s (1 step) to 43 s (5 steps) on 16 vCPUs (AMD EPYC), summing to 3.3 min.", "r²SCAN+rVV10 single point with band energies, 3 runs (12 atoms, 120 k-points, bands at 71 k-points, spin-polarised): 30 to 31 s each on 16 vCPUs (AMD EPYC), summing to 91 s.", "Together these used 77 vCPU-minutes."]}}